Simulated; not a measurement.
{"material": "amorphous SiO₂/largely crystalline HfO₂ with an oxide layer of 50% Li and 50% Mg", "family": "dipole layers between amorphous silica and largely crystalline hafnia", "design": {"dopant": "Li", "codopant": "Mg", "share": 50}, "added_cations_1e14_per_cm2": {"Li": 3.63, "Mg": 3.63}, "method": "Learned potentials made this structure. NEP89 quenched the two films, and PET-MAD relaxed them, and then, with every mass set to 25 u, melted the middle of the stack at 5000 K, held it at 3200 K for 4.5 ps, cooled it to 1400 K in 9 ps and then to 100 K, and relaxed it. r²SCAN at 500 eV (PAW, Γ point, dipole correction) then relaxed it for up to 12 steps, towards 0.12 eV/Å. Atoms tagged 0 stayed where the potentials put them, and those tagged 2 moved as one body. The undoped stacks' and crystalline oxides' values were calculated beforehand in the DFT code, with the same PAW files. A threshold shift is the vacuum step of a blank, which is the same stack with a layer of HfO₂, less this stack's.", "check_against_measurements": "This method missed its check: for six elements, differences between mean shifts were 0.32 V off, where 0.25 was allowed and predicting no change gives 0.44. That supports a large change's direction, and not its size. The other quantities are unchecked. No measured shift was compared for Li.", "limits": "There is no silicon channel, gate metal or fixed charge, and the layer was put at the interface by hand. The potentials have no explicit long-range electrostatics. PET-MAD's energies favour large dipoles more than r²SCAN's do, so it probably exaggerates differences between layers. The slab's free faces can set its gap. The melt's height is fixed by an assumed volume for each oxide, which the added thickness mostly repeats.", "note": "This is one small glass. Its step scatters from glass to glass by 0.6 to 1.2 V, depending on the layer, so only the mean of many is a prediction. A state's shares are as the DFT code divides it among the atoms, and another division would give other shares.", "zero_of_the_shifts": "The blank only adds HfO₂ to HfO₂, which should shift nothing, yet its vacuum step lies 0.26 ± 0.05 V from that of the stack with no layer, for an unknown cause. So the zero of these shifts is unsure by about that much, and those from the blank were mostly more negative than the measured ones.", "threshold_shift_of_all_cells_V": {"mean": -0.678, "standard_error": 0.085, "cells": 128, "mean_from_the_stack_with_no_layer": -0.414}, "r2SCAN": {"vacuum_step_hafnia_less_silica_eV": -0.729, "slab_gap_eV": 4.323, "highest_filled_state_shares": {"O": 0.94, "Si": 0.01, "Hf": 0.04, "Li": 0.01, "Mg": 0.0}, "lowest_empty_state_shares": {"O": 0.55, "Si": 0.06, "Hf": 0.27, "Li": 0.03, "Mg": 0.09}, "threshold_shift_V": -0.442, "largest_force_left_eV_per_angstrom": 0.203, "dopants": {"Li": {"effective_coordination_number": 3.19, "oxygen_bond_angstrom": 1.993, "share_of_its_oxygens_on_Si": 0.36, "share_of_its_oxygens_on_Hf": 0.86}, "Mg": {"effective_coordination_number": 3.76, "oxygen_bond_angstrom": 2.01, "share_of_its_oxygens_on_Si": 0.57, "share_of_its_oxygens_on_Hf": 0.57}}, "Si_O_Si_bridges": 42, "oxygens_on_one_Si": 12, "O_O_bonds": 0}, "structure_from_the_learned_potentials": {"cell_angstrom": [10.5, 10.5, 28.0], "elements": "O O O O O Si Si O O O O O O O Si O O Si O O O Si Si Si Si O O Si O O O Si O Si O O O O O O O Si O O O Si O Si O O Si Si O O Si O Si O O Si Si O O O Si O Si O O Si O Si Hf Hf Hf Hf Hf O O O O Hf O O Hf O Hf Hf Hf O O O O Hf O Hf O O O O O O O O O O O O O O O Hf Hf O Hf O Hf O O O Hf O Hf O O O O Hf O Hf O Hf Hf Hf O O O O O O O O O Hf O Li O O Li Mg Mg O Mg Li O Li Mg O", "tags": "11101111001111100001111010001011000001101101100001000001001011000110000121212121212221212211122211122221221121121221221211112211111121221221221111111111111111", "positions_angstrom": [[5.423, 9.964, 11.614], [2.116, 7.448, 10.401], [2.272, 4.835, 10.21], [6.349, 4.383, 5.929], [6.825, 8.961, 9.524], [8.765, 8.367, 15.216], [2.704, 6.108, 11.151], [4.311, 6.262, 11.269], [3.03, 7.819, 6.281], [0.044, 4.913, 8.659], [10.293, 0.14, 10.339], [8.218, 3.097, 12.282], [8.115, 9.873, 11.855], [6.48, 5.002, 11.768], [3.792, 10.014, 11.967], [4.617, 9.996, 6.45], [5.6, 1.878, 5.935], [1.66, 4.864, 8.716], [2.139, 3.711, 7.683], [1.746, 6.152, 12.462], [6.577, 7.62, 11.754], [6.766, 3.39, 11.6], [2.457, 8.818, 9.569], [7.954, 4.515, 6.193], [5.92, 6.335, 11.003], [3.749, 8.804, 8.63], [10.024, 2.492, 7.615], [2.183, 3.877, 6.062], [6.613, 2.885, 10.071], [4.959, 3.397, 8.008], [0.287, 8.658, 12.193], [9.614, 3.823, 11.602], [3.728, 3.622, 5.633], [8.817, 10.15, 6.329], [9.662, 0.844, 5.598], [1.021, 2.878, 5.467], [1.15, 9.013, 8.628], [5.599, 2.707, 12.511], [6.327, 6.415, 9.442], [2.187, 6.271, 8.12], [9.495, 5.433, 11.673], [4.004, 2.502, 12.022], [5.723, 0.973, 8.408], [9.541, 8.286, 9.896], [2.854, 9.968, 10.632], [6.803, 7.678, 8.48], [1.872, 5.429, 5.654], [10.202, 9.527, 9.112], [5.679, 7.827, 7.311], [3.465, 1.032, 12.603], [5.149, 3.364, 6.381], [10.038, 2.383, 5.987], [9.385, 9.998, 7.83], [8.171, 4.303, 7.809], [5.798, 0.552, 6.826], [4.149, 2.309, 10.368], [9.48, 3.697, 8.557], [8.848, 3.365, 5.447], [10.112, 0.538, 13.017], [4.233, 8.568, 7.116], [6.774, 9.132, 11.151], [9.374, 3.232, 10.085], [7.244, 10.468, 6.446], [8.555, 5.945, 5.677], [9.135, 7.288, 6.396], [3.195, 3.693, 12.695], [5.319, 2.356, 9.21], [8.223, 7.359, 7.755], [0.26, 7.228, 6.574], [1.817, 6.752, 6.609], [8.934, 8.699, 5.594], [9.898, 9.974, 11.789], [0.938, 1.302, 22.117], [5.064, 8.254, 18.367], [3.533, 3.052, 21.032], [2.432, 9.782, 16.987], [8.781, 6.552, 21.009], [8.829, 4.745, 16.915], [2.416, 4.801, 20.736], [8.916, 10.079, 18.866], [7.661, 4.803, 20.724], [7.465, 6.07, 16.397], [4.904, 3.056, 22.505], [7.346, 10.046, 22.542], [6.198, 1.3, 22.128], [7.299, 1.844, 14.89], [3.534, 6.554, 21.029], [2.515, 3.206, 17.054], [8.779, 10.052, 21.008], [2.09, 3.05, 22.553], [2.13, 6.506, 14.946], [9.405, 6.543, 18.898], [8.034, 9.806, 14.987], [6.198, 4.802, 22.125], [10.148, 3.052, 22.484], [0.942, 4.799, 22.119], [3.265, 8.869, 12.945], [9.985, 4.56, 14.423], [6.055, 10.001, 17.727], [4.943, 1.308, 20.547], [4.943, 8.302, 20.545], [7.347, 6.552, 22.54], [2.089, 6.552, 22.546], [3.674, 9.95, 18.86], [7.662, 8.301, 20.721], [10.19, 1.305, 20.527], [6.189, 2.073, 17.323], [8.975, 3.042, 18.978], [10.191, 8.306, 20.529], [3.796, 4.698, 16.657], [3.747, 2.968, 18.815], [6.2, 8.299, 22.124], [1.31, 4.408, 13.795], [7.346, 3.053, 22.542], [0.942, 8.303, 22.116], [3.686, 6.672, 18.833], [3.531, 10.055, 21.028], [4.902, 10.055, 22.5], [10.222, 8.142, 14.632], [2.088, 10.053, 22.549], [2.733, 6.44, 16.937], [7.846, 7.12, 14.697], [4.759, 1.221, 18.392], [0.822, 10.294, 18.033], [10.149, 6.553, 22.483], [4.902, 6.554, 22.505], [1.33, 5.067, 17.4], [10.091, 8.412, 18.366], [3.842, 8.287, 16.725], [1.578, 8.145, 13.894], [9.154, 1.551, 16.684], [10.131, 4.642, 18.416], [8.779, 3.053, 21.009], [10.068, 1.338, 18.445], [2.415, 1.304, 20.734], [10.19, 4.8, 20.531], [0.468, 3.297, 12.302], [2.417, 8.306, 20.735], [4.941, 4.807, 20.546], [0.922, 2.796, 18.214], [10.146, 10.058, 22.482], [7.662, 1.301, 20.73], [1.326, 7.935, 17.45], [7.408, 0.662, 16.523], [6.21, 6.754, 17.742], [5.938, 3.065, 15.775], [3.308, 1.209, 16.904], [8.768, 8.08, 16.832], [4.722, 4.911, 18.621], [8.192, 0.729, 13.56], [1.358, 1.112, 14.031], [6.73, 4.656, 15.246], [10.422, 7.045, 11.037], [5.61, 4.744, 13.746], [1.818, 9.896, 15.041], [8.942, 5.904, 13.546], [8.593, 3.44, 15.385], [1.768, 2.857, 15.08]]}, "structure_after_r2SCAN": {"cell_angstrom": [10.5, 10.5, 28.0], "elements": "O O O O O Si Si O O O O O O O Si O O Si O O O Si Si Si Si O O Si O O O Si O Si O O O O O O O Si O O O Si O Si O O Si Si O O Si O Si O O Si Si O O O Si O Si O O Si O Si Hf Hf Hf Hf Hf O O O O Hf O O Hf O Hf Hf Hf O O O O Hf O Hf O O O O O O O O O O O O O O O Hf Hf O Hf O Hf O O O Hf O Hf O O O O Hf O Hf O Hf Hf Hf O O O O O O O O O Hf O Li O O Li Mg Mg O Mg Li O Li Mg O", "tags": "11101111001111100001111010001011000001101101100001000001001011000110000121212121212221212211122211122221221121121221221211112211111121221221221111111111111111", "positions_angstrom": [[5.383, 9.843, 11.624], [2.12, 7.423, 10.349], [2.327, 4.794, 10.171], [6.349, 4.383, 5.929], [6.8, 8.958, 9.499], [8.564, 7.934, 14.936], [2.712, 6.09, 11.088], [4.303, 6.26, 11.23], [3.03, 7.819, 6.281], [0.044, 4.913, 8.659], [10.279, 0.152, 10.312], [8.223, 3.131, 12.315], [8.083, 9.774, 11.769], [6.424, 4.922, 11.677], [3.758, 9.916, 11.993], [4.617, 9.996, 6.45], [5.6, 1.878, 5.935], [1.66, 4.864, 8.716], [2.139, 3.711, 7.683], [1.684, 6.082, 12.331], [6.595, 7.544, 11.719], [6.76, 3.342, 11.598], [2.456, 8.812, 9.564], [7.954, 4.515, 6.193], [5.914, 6.276, 10.974], [3.749, 8.804, 8.63], [10.024, 2.492, 7.615], [2.183, 3.877, 6.062], [6.63, 2.812, 10.073], [4.959, 3.397, 8.008], [0.345, 8.63, 12.094], [9.612, 3.823, 11.544], [3.728, 3.622, 5.633], [8.817, 10.15, 6.329], [9.662, 0.844, 5.598], [1.021, 2.878, 5.467], [1.15, 9.013, 8.628], [5.639, 2.573, 12.494], [6.322, 6.4, 9.411], [2.187, 6.271, 8.12], [9.461, 5.426, 11.537], [4.044, 2.39, 12.026], [5.723, 0.973, 8.408], [9.522, 8.317, 9.927], [2.831, 9.936, 10.65], [6.803, 7.678, 8.48], [1.872, 5.429, 5.654], [10.202, 9.527, 9.112], [5.679, 7.827, 7.311], [3.526, 0.936, 12.605], [5.149, 3.364, 6.381], [10.038, 2.383, 5.987], [9.385, 9.998, 7.83], [8.171, 4.303, 7.809], [5.798, 0.552, 6.826], [4.147, 2.284, 10.362], [9.48, 3.697, 8.557], [8.848, 3.365, 5.447], [9.979, 0.399, 12.981], [4.233, 8.568, 7.116], [6.728, 9.051, 11.123], [9.301, 3.196, 10.055], [7.244, 10.468, 6.446], [8.555, 5.945, 5.677], [9.135, 7.288, 6.396], [3.303, 3.614, 12.758], [5.321, 2.348, 9.211], [8.223, 7.359, 7.755], [0.26, 7.228, 6.574], [1.817, 6.752, 6.609], [8.934, 8.699, 5.594], [9.858, 9.879, 11.697], [0.772, 0.769, 21.841], [4.94, 7.77, 18.114], [3.367, 2.519, 20.756], [2.27, 9.291, 16.881], [8.615, 6.019, 20.733], [8.72, 4.205, 16.557], [2.25, 4.267, 20.46], [8.73, 9.558, 18.598], [7.495, 4.27, 20.448], [7.386, 5.642, 16.217], [4.738, 2.523, 22.229], [7.18, 9.513, 22.266], [6.032, 0.767, 21.852], [7.298, 1.523, 14.796], [3.368, 6.02, 20.753], [2.397, 2.762, 16.838], [8.613, 9.518, 20.732], [1.924, 2.516, 22.277], [1.968, 6.119, 14.746], [9.188, 6.008, 18.58], [7.794, 9.356, 14.735], [6.032, 4.268, 21.849], [9.982, 2.518, 22.208], [0.776, 4.266, 21.843], [3.189, 8.752, 12.938], [9.931, 4.417, 14.163], [5.911, 9.5, 17.452], [4.777, 0.775, 20.27], [4.777, 7.769, 20.269], [7.181, 6.019, 22.264], [1.922, 6.019, 22.27], [3.555, 9.447, 18.615], [7.496, 7.768, 20.445], [10.024, 0.772, 20.251], [6.12, 1.58, 17.174], [8.814, 2.468, 18.67], [10.025, 7.773, 20.253], [3.648, 4.262, 16.322], [3.628, 2.487, 18.55], [6.034, 7.766, 21.848], [1.297, 4.226, 13.71], [7.18, 2.52, 22.266], [0.776, 7.77, 21.84], [3.543, 6.166, 18.573], [3.365, 9.522, 20.752], [4.736, 9.522, 22.224], [9.986, 7.668, 14.242], [1.921, 9.519, 22.273], [2.575, 5.977, 16.735], [7.642, 6.678, 14.48], [4.63, 0.73, 18.132], [0.763, 9.709, 18.099], [9.983, 6.02, 22.207], [4.736, 6.02, 22.229], [1.215, 4.588, 17.244], [9.924, 7.904, 18.127], [3.673, 7.816, 16.5], [1.466, 7.872, 13.743], [9.248, 0.644, 16.384], [9.943, 4.09, 18.113], [8.613, 2.52, 20.733], [9.988, 0.793, 18.194], [2.249, 0.771, 20.458], [10.024, 4.267, 20.255], [0.522, 3.282, 12.086], [2.251, 7.772, 20.459], [4.775, 4.273, 20.27], [0.765, 2.292, 17.91], [9.98, 9.524, 22.206], [7.496, 0.768, 20.454], [1.127, 7.45, 17.146], [7.345, 0.183, 16.356], [6.091, 6.265, 17.553], [5.962, 2.642, 15.665], [3.146, 0.728, 16.678], [8.648, 7.644, 16.546], [4.626, 4.441, 18.35], [8.074, 0.37, 13.486], [1.0, 0.786, 14.199], [6.52, 4.313, 15.059], [10.437, 6.992, 10.951], [4.972, 4.382, 13.905], [1.533, 9.516, 14.985], [9.072, 5.904, 13.382], [8.33, 3.323, 14.702], [1.589, 2.55, 14.912]]}, "run_times": ["melt and quench of 2 cells with the learned potential PET-MAD, 64 runs (158 atoms): 2,810 to 4,881 s each on 4 vCPUs (AMD EPYC, Intel Xeon).", "r²SCAN relaxation, 128 runs (158 atoms): 86 to 916 s each on 16 vCPUs (AMD EPYC, Intel Xeon).", "HSE06 single point, 4 runs (158 atoms): 367 to 1,049 s each on 16 vCPUs (AMD EPYC, Intel Xeon)."]}